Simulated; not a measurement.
{"formula": "Hf5ZnSn3", "space_group": "P6_3/mcm", "property": "relaxed structure and formation energy", "method": {"name": "r²SCAN", "program": "dft", "known_error": "On alloys and other crystals with few anions or none in our tests, it missed measured formation enthalpies by 0.05 eV per atom and volumes by 1.5% on average. Its competing phases and elements may have used any of our builds. Put on one zero, their energies agreed within 0.13 meV per atom in nine of ten, but about one magnetic run in fifty ended in another state."}, "notes": ["A learned potential took the relaxation's first steps, and DFT finished it. No distortion of lower symmetry was looked for, except any that an order of spins or orbitals brings, so the crystal may be unstable against one.", "The values with spin–orbit coupling rest on a further run, with no atom moved. All the others leave it out.", "The hull is built from a list of measured and predicted phases of these elements, in the same method. Most of those were relaxed by a learned potential and then loosely by DFT, which in a few left the potential's cell as it was.", "In our tests the cohesive energies of 22 transition metals missed by 0.4 eV per atom on average, and a compound carries its elements' errors in proportion.", "The states at the Fermi level are averaged over about 0.1 eV.", "A label such as Hf1 counts that element's sites, in the structure's order.", "The formation energy is relative to hcp Hf, hcp Zn and grey Sn.", "Our list of phases has no other structure of this formula, so none was compared.", "r²SCAN puts grey tin, the reference for Sn, about 0.1 eV per atom too far below white tin, the metal (against the real difference in Mehl et al., arXiv:2010.07168). So a metal's formation energy can be about 0.1 eV too high for each Sn atom, as our fit to measured intermetallics also finds, with a wide scatter. That changes its energy above the hull only where elemental Sn is a competing phase."], "values": {"formation_energy_eV_per_atom": -0.452, "energy_above_hull_meV_per_atom": 0, "cohesive_energy_eV_per_atom": 5.24, "band_gap_eV": 0.0, "states_at_fermi_level_per_eV_per_atom": 0.63, "unenhanced_sommerfeld_coefficient_mJ_per_K2_per_mol_of_atoms": 1.49, "density_g_per_cm3": 11.81, "volume_Å3_per_atom": 20.53, "magnetic_order": "none", "formation_energy_with_spin_orbit_eV_per_atom": -0.454, "band_gap_with_spin_orbit_eV": 0.0, "states_at_fermi_level_with_spin_orbit_per_eV_per_atom": 0.64, "dimensions_of_bonding": 3, "is_polar": false, "nearest_neighbours_Å": {"Hf–Zn": 2.71, "Hf–Hf": 2.9, "Hf–Sn": 2.94}, "neighbours": {"Hf1": "8 Hf (2 at 2.90 and 6 at 3.50 Å) and 6 Sn at 3.03 Å", "Hf2": "2 Zn at 2.71 Å, 5 Sn (2 at 2.94, 1 at 2.98 and 2 at 3.08 Å) and 8 Hf (4 at 3.50 and 4 at 3.69 Å)", "Zn": "6 Hf at 2.71 Å and 2 Zn at 2.90 Å", "Sn": "9 Hf at 2.94 to 3.08 Å and 2 Sn at 3.50 Å"}, "shortest_distances_of_other_pairs_Å": {"Zn–Sn": 3.62}, "lowest_mixture_of_other_formulas": [{"formula": "Hf10ZnSn7", "space_group": "P-31m", "share_of_atoms": 0.462, "formation_energy_eV_per_atom": -0.453, "structure_is_by_analogy": true}, {"formula": "Hf5Sn3", "space_group": "P6_3/mcm", "share_of_atoms": 0.41, "formation_energy_eV_per_atom": -0.433, "structure_is_from": "the Materials Project"}, {"formula": "HfZn2", "space_group": "Fd-3m", "share_of_atoms": 0.128, "formation_energy_eV_per_atom": -0.288, "structure_is_from": "the Materials Project"}], "energy_above_that_mixture_meV_per_atom": -28}, "structure": {"cell": {"a": 8.573, "c": 5.806}, "sites": [["Hf", "4d", "1/3", "2/3", 0], ["Hf", "6g", 0.2665, 0, 0.25], ["Zn", "2b", 0, 0, 0], ["Sn", "6g", 0.6137, 0, 0.25]], "relaxed_in": "r²SCAN", "before_relaxation": {"source": "a calculated one from the Open Quantum Materials Database", "space_group": "P6_3/mcm", "cell": {"a": 8.612, "c": 5.825}, "sites": [["Hf", "4d", "1/3", "2/3", 0], ["Hf", "6g", 0.2686, 0, 0.25], ["Zn", "2b", 0, 0, 0], ["Sn", "6g", 0.6145, 0, 0.25]]}}, "notes_on_the_results": {"notes": ["The relaxed crystal is itself among the listed phases, one built by analogy with a form of Zr₅ZnSn₃.", "No lower state came from starting with parallel or opposed spins. The first, coarse run had moments, which died in the relaxation."]}, "run_times": {"relaxation_and_ground_state": ["The learned potential PET-MAD, first guess at the structure, which DFT may not use (18 atoms): 12 s on 4 vCPUs (AMD EPYC).", "r²SCAN single point, 6 runs (18 atoms): from 15 s (96 k-points, light settings) to 54 s (36 k-points, spin-polarised) on 4 vCPUs, summing to 3.4 min.", "r²SCAN single point, 5 runs (18 atoms): from 17 s (324 k-points) to 52 s (96 k-points, spin-polarised, light settings) on 16 vCPUs (Intel Xeon), summing to 2.5 min.", "r²SCAN relaxation, 2 runs (18 atoms, 175 k-points, spin-polarised, 4 steps): 50 to 60 s each on 16 vCPUs (Intel Xeon).", "r²SCAN single point with band energies (18 atoms, 175 k-points, bands at 78 k-points): 34 s on 16 vCPUs (Intel Xeon).", "r²SCAN single point with density of states (18 atoms, 80 k-points, 640-point k-mesh for the density of states): 26 s on 16 vCPUs (Intel Xeon).", "r²SCAN+SOC single point with density of states (18 atoms, 80 k-points, 640-point k-mesh for the density of states): 90 s on 16 vCPUs (Intel Xeon).", "Together these used 2.1 vCPU-hours."]}}